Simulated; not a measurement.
{"formula": "Sr(SH)2·2H2O", "space_group": "C2/m", "property": "orbital make-up of the electronic states", "method": {"name": "r²SCAN+rVV10, with Löwdin's projections of the states", "program": "our DFT code", "known_error": "In our tests on 61 crystals, our DFT code and VASP agreed within 0.05 eV on a centre and 1 point on a share nine times in ten, but another choice of orbitals often changes a share by 10 to 60% of itself, and typically moves a centre by 0.1 eV, or by 0.3 for an early metal's d and 0.7 for a metal's p."}, "notes": ["Our DFT code projects the states on free atoms' orbitals, made orthogonal by Löwdin's method, and our own script averages over energy, so counts and shares are approximate.", "A shell's centre is the mean energy of the middle 80% of its filled states, over all its element's atoms, and its marks are the means around their 10% and 90% points. Its count includes its share of the bonds, so a formally empty shell has one too.", "Energies are from the valence-band top, and states are counted down to −12 eV. A shell may have gaps between its marks, so its centre is a mean and needn't be a level. Weight in a distant band can pull a mark far out, and the centre too.", "The shares of the highest filled and the lowest empty state are means over any states that are degenerate with them. Those within 0.3 eV can differ, since a flatter band nearby can outweigh that state.", "The empty d shell of Sr is projected on for the shares, and not for the counts.", "The d shell of Sr is wide enough to take in part of the neighbours' states, so its weight in the filled states can be too high.", "The remaining notes are on the crystal's structure and ground state.", "The gap in r²SCAN+rVV10 is typically 20 to 30% too narrow, by our tests."], "caution": "Some of these results are doubtful; see the notes after them.", "structure": {"cell": {"a": 11.5, "b": 4.629, "c": 5.824, "beta": 114.69}, "sites": [["Sr", "2a", 0, 0, 0], ["O", "4i", 0.1533, 0, 0.4696], ["H", "4i", 0.5015, 0, 0.3306], ["H", "8j", 0.1601, 0.1659, 0.5786], ["S", "4i", 0.3795, 0, 0.1543]], "relaxed_in": "r²SCAN+rVV10", "starting_structure": "a calculated one from the Alexandria database"}, "values": {"filled_shells": {"O 2p": {"electrons_per_atom": 5.0, "centre_eV": -4.7, "lower_mark_eV": -8.0, "upper_mark_eV": -2.2}, "H 1s": {"electrons_per_atom": 0.5, "centre_eV": -6.35, "lower_mark_eV": -10.5, "upper_mark_eV": -3.1}, "S 3p": {"electrons_per_atom": 4.9, "centre_eV": -1.37, "lower_mark_eV": -4.3, "upper_mark_eV": -0.2}}, "shares_within_0.3_eV_of_the_valence_band_top_percent": {"S 3p": 92, "O 2p": 4, "Sr 4d": 2, "H 1s": 1, "the rest": 2}, "shares_within_0.3_eV_of_the_conduction_band_bottom_percent": {"H 1s": 24, "S 3p": 6, "Sr 4d": 4, "O 2p": 1, "the rest": 65}, "shares_of_the_highest_filled_state_percent": {"S 3p": 96, "O 2p": 1, "H 1s": 1, "the rest": 2}, "shares_of_the_lowest_empty_state_percent": {"H 1s": 23, "S 3p": 4, "Sr 4d": 3, "the rest": 69}}, "ground_state": {"method": "r²SCAN+rVV10", "program": "our DFT code", "energy_above_hull_meV_per_atom": 24, "magnetic_order": "none"}, "notes_on_the_results": {"notes": ["What a shell has below the lowest energy that is counted, as in the 2s bands of N, O and F, is left out, so its count can be short. That limit may run through a band here, so the marks and centres of H 1s may depend on it.", "The rest of the states lies in shells that aren't named, such as most elements' outer s, or in no orbital, as between the atoms. At the conduction-band bottom it is so large that the named shells are a poor description. Most metals' empty p shells aren't projected on, so their neighbours' counts and shares take in part of that weight."]}, "run_times": {"this_property": ["Our DFT code, r²SCAN+rVV10 single point with density of states, 2 runs (11 atoms, 180 k-points, 1,859-point k-mesh for the density of states): 19 to 44 s each on 16 vCPUs (Intel Xeon).", "Of these, the runs added for the analysis of the shells (methods run: r²SCAN+rVV10) used 5.1 vCPU-minutes.", "Of these, the runs added for the analysis of the band edges (methods run: r²SCAN+rVV10) used 12 vCPU-minutes.", "A calculation may also rest on runs that weren't added for it."]}}